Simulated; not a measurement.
{"material": "amorphous Hf₃₉La₂₆Al₂₄Ta₁₁ oxide", "family": "amorphous high-κ oxides", "design": {"base": "Hf", "second": "Al", "second_percent": 24, "third": "Ta", "third_percent": 11, "fourth": "La", "fourth_percent": 26, "nitrogen": 0}, "nominal_atomic_percent": {"Al": 8.56, "Hf": 13.9, "La": 9.27, "O": 64.35, "Ta": 3.92}, "method": "One cell of this glass, which learned potentials quenched from the melt and DFT then relaxed. One cell's values scatter about the glass's. Springs kept the hot anions from pairing. So fast a quench leaves more disorder than a real glass has, and the composition may really crystallise or unmix. VASP then calculated the cells in r²SCAN+rVV10 at one k-point, without spin. A learned potential proposes how the ions follow a strain or a field, and directions in which it slides are pinned. That can leave one cell's modulus a fifth too high. The moduli are Voigt's averages, an upper bound. Neighbours are counted within 1.32 times the cation's usual distance to its three nearest anions, and their means are over the cations. The mean bond length averages each kind of bond's median. The formation energy is from the elements' crystals and molecules, with no correction. The electrons' responses are plain r²SCAN's. The spectrum is of independent electrons on a finer mesh, with the empty bands raised by HSE06's shift. Tauc's line is fitted where α is 30,000 to 200,000 per cm, and no gap is given where it ends well below the cells' lowest transitions. The index is at 633 nm, from ε∞ in a finite field, with that spectrum's dispersion.", "check_against_measurements": {"summary": "Against measurements on dense films and bulk glasses of oxides and oxynitrides, this method's mean error, and its root-mean-square error in a change, were: density 1% low and 5% (45 cases); Young's modulus 18% low and 21% (29 cases); index 1% high and 3% (34 cases); dielectric constant κ 3% low and 37% (76 cases); Tauc gap 13% low and 23% (31 cases, and 1 with no value). Over amorphous materials of all sorts, they were 1% high and 2% for 50 bond lengths, and 1% high and 13% for 53 coordination numbers. No formation energy or thermal conductivity was compared.", "properties": {"density": {"bar": "met", "least_change_taken_as_resolved": "12%"}, "Young's modulus": {"bar": "missed, with an error in a change of 21% (23% among films), against a bar of 11% and 64% for predicting no change", "least_change_taken_as_resolved": "26%"}, "refractive index": {"bar": "missed, with an error in a change of 4.1% among films, against a bar of 3.5% and 19% for predicting no change", "least_change_taken_as_resolved": "7%"}, "dielectric constant κ": {"bar": "missed, with an error in a change of 37% (45% among films), against a bar of 15% and 90% for predicting no change", "least_change_taken_as_resolved": "57%"}, "Tauc gap": {"bar": "missed, with an error in a change of 23%, against a bar of 9% and 39% for predicting no change", "least_change_taken_as_resolved": "26%"}, "mean bond length": {"bar": "missed, with an error in a change of 2.7% among films, against a bar of 2% and 22% for predicting no change", "least_change_taken_as_resolved": "4%"}, "mean coordination number": {"bar": "missed, with an error in a change of 13% (15% among films), against a bar of 10% and 69% for predicting no change", "least_change_taken_as_resolved": "17%"}}}, "atoms_in_the_cell": {"Al": 8, "Hf": 14, "La": 10, "O": 65, "Ta": 4}, "density_g_per_cm3": 7.458, "youngs_modulus_gpa": 137.783, "mean_coordination": 6.417, "mean_bond_length_angstrom": 2.202, "formation_energy_ev_per_atom": -3.58, "bulk_modulus_gpa": 119.313, "shear_modulus_gpa": 52.688, "failures": [], "structure_from_the_learned_potential": {"cubic_cell_side_angstrom": 11.099, "positions_angstrom": {"Al": [[3.528, 10.625, 1.948], [8.695, 6.509, 2.815], [4.389, 2.615, 2.194], [10.841, 10.97, 8.639], [5.139, 2.581, 10.347], [3.24, 5.229, 1.555], [4.125, 10.752, 4.945], [2.678, 7.747, 8.808]], "Hf": [[7.572, 4.443, 7.891], [10.84, 3.744, 8.501], [9.649, 7.55, 8.518], [6.288, 4.803, 1.888], [9.034, 9.513, 0.088], [1.793, 6.346, 6.337], [0.226, 7.669, 3.293], [2.332, 1.988, 9.261], [9.93, 5.477, 5.724], [1.367, 9.798, 0.104], [9.578, 2.159, 5.328], [1.905, 2.318, 6.115], [9.322, 3.748, 2.178], [7.668, 6.55, 10.887]], "La": [[4.071, 7.75, 3.897], [1.443, 9.844, 5.775], [5.479, 1.229, 7.355], [5.542, 4.79, 5.286], [0.614, 6.219, 0.007], [6.888, 0.915, 3.421], [9.019, 9.438, 5.551], [5.891, 8.045, 7.14], [5.368, 9.967, 10.356], [11.057, 0.623, 2.578]], "O": [[10.085, 9.493, 9.375], [8.099, 4.796, 0.756], [7.878, 4.822, 3.272], [9.893, 1.306, 9.094], [7.945, 6.316, 8.958], [2.204, 3.461, 4.487], [7.027, 6.844, 2.084], [10.675, 7.104, 6.765], [5.778, 5.711, 10.87], [0.727, 4.543, 6.79], [3.223, 10.106, 3.594], [0.815, 1.993, 7.753], [5.248, 9.288, 2.049], [0.626, 5.832, 4.568], [3.328, 2.465, 7.548], [8.941, 2.077, 3.365], [1.345, 0.088, 9.528], [4.621, 5.743, 2.471], [10.237, 5.719, 2.151], [4.403, 7.757, 9.232], [1.472, 8.15, 9.967], [4.364, 9.243, 5.769], [9.443, 7.029, 4.34], [8.956, 2.247, 0.759], [10.28, 3.959, 4.26], [10.593, 10.566, 0.68], [4.167, 1.166, 9.968], [7.127, 9.451, 4.066], [4.6, 0.91, 2.138], [1.861, 0.17, 1.576], [8.884, 3.63, 9.287], [3.053, 5.857, 11.06], [9.426, 3.567, 6.804], [6.646, 2.379, 9.459], [1.778, 7.877, 4.593], [5.726, 10.229, 8.174], [0.864, 8.263, 1.49], [2.728, 5.975, 8.39], [0.205, 3.153, 2.084], [8.34, 0.66, 5.501], [0.275, 1.425, 5.021], [9.526, 7.476, 10.67], [7.838, 10.503, 1.692], [3.989, 3.732, 9.71], [2.137, 8.179, 7.237], [10.722, 10.433, 6.988], [1.772, 5.833, 2.347], [5.608, 5.382, 8.046], [5.438, 0.747, 5.086], [10.686, 5.698, 9.035], [5.877, 6.962, 5.074], [5.623, 3.309, 3.297], [3.353, 9.736, 0.38], [3.454, 5.841, 5.517], [6.601, 3.179, 6.702], [10.895, 9.544, 3.974], [7.867, 0.007, 10.302], [9.045, 8.229, 2.061], [1.109, 3.396, 9.947], [7.123, 8.509, 0.023], [5.488, 3.148, 0.846], [8.014, 5.621, 6.364], [2.875, 0.62, 5.766], [8.241, 8.47, 7.445], [2.934, 3.553, 1.976]], "Ta": [[7.064, 8.886, 2.302], [4.325, 5.591, 9.489], [1.049, 4.328, 3.343], [8.43, 1.812, 10.137]]}}, "structure_relaxed_by_dft": {"cubic_cell_side_angstrom": 10.932, "positions_angstrom": {"Al": [[3.281, 0.272, 1.204], [8.965, 6.101, 2.271], [4.392, 2.236, 3.11], [10.308, 10.902, 8.803], [4.913, 2.432, 10.261], [3.704, 4.608, 1.594], [3.345, 10.816, 4.464], [2.857, 7.427, 8.579]], "Hf": [[7.653, 4.836, 7.63], [10.641, 3.848, 8.604], [9.682, 7.857, 8.177], [6.569, 4.388, 1.535], [8.846, 9.733, 0.468], [2.338, 5.35, 6.491], [10.687, 8.342, 2.799], [1.834, 1.574, 9.656], [9.867, 5.732, 5.312], [1.261, 9.516, 0.007], [8.752, 2.629, 5.257], [1.227, 1.887, 6.46], [9.409, 3.435, 2.098], [7.868, 6.693, 10.756]], "La": [[3.31, 7.895, 2.728], [1.304, 8.951, 5.909], [5.231, 1.585, 6.968], [5.878, 4.912, 4.74], [1.044, 5.917, 0.084], [6.923, 0.657, 2.849], [8.701, 10.266, 5.953], [5.523, 8.319, 6.498], [5.404, 9.869, 10.02], [0.462, 0.755, 3.185]], "O": [[9.723, 0.684, 10.565], [8.598, 4.992, 0.777], [7.988, 4.598, 3.129], [8.551, 0.54, 8.406], [8.307, 6.39, 8.859], [1.521, 2.751, 4.619], [7.239, 6.736, 1.973], [10.663, 7.052, 6.59], [6.206, 5.523, 10.604], [1.175, 3.861, 7.16], [2.649, 10.623, 2.852], [0.106, 1.703, 8.267], [5.445, 9.082, 2.177], [1.07, 5.449, 4.879], [2.791, 1.645, 7.764], [9.002, 1.799, 3.247], [1.151, 10.659, 9.25], [5.037, 5.38, 2.442], [10.636, 5.258, 2.218], [4.525, 7.616, 9.106], [1.587, 7.977, 9.57], [3.78, 9.234, 4.986], [9.356, 7.022, 3.772], [7.835, 2.632, 0.885], [10.1, 3.917, 4.222], [10.683, 9.948, 1.494], [3.764, 1.141, 10.384], [6.872, 9.416, 4.68], [4.733, 0.966, 1.923], [1.624, 0.681, 0.653], [8.609, 3.36, 9.128], [3.492, 5.534, 0.063], [9.5, 4.158, 6.764], [6.24, 1.635, 9.419], [1.358, 7.914, 3.899], [5.338, 10.319, 7.695], [1.286, 7.931, 1.348], [2.845, 5.63, 8.541], [0.407, 2.862, 2.102], [7.392, 1.145, 5.241], [10.203, 1.429, 5.759], [10.019, 9.129, 9.818], [8.215, 9.421, 2.407], [4.61, 3.606, 8.983], [2.843, 7.395, 6.812], [10.495, 9.694, 7.409], [2.292, 5.499, 2.355], [5.786, 5.681, 7.745], [4.388, 1.284, 4.628], [10.709, 5.766, 9.076], [5.589, 7.196, 4.296], [5.982, 3.01, 3.188], [3.313, 9.584, 0.399], [3.825, 4.507, 5.689], [6.945, 3.352, 6.431], [10.441, 9.741, 4.259], [7.313, 0.136, 0.293], [9.505, 7.453, 1.04], [1.012, 3.41, 10.098], [7.324, 8.572, 10.549], [4.932, 3.422, 0.741], [7.899, 5.88, 5.91], [1.859, 0.26, 5.383], [8.044, 8.494, 7.309], [3.045, 3.239, 2.622]], "Ta": [[6.737, 8.259, 3.147], [4.653, 5.463, 9.36], [1.223, 4.166, 3.349], [8.106, 1.616, 9.975]]}}, "run_times": ["melt and quench on the learned potential PET-MAD-S 1.6, 6 runs (101 atoms): 4,289 to 8,013 s each on 4 vCPUs (AMD EPYC, Intel Xeon).", "r²SCAN+rVV10 relaxation in VASP, 6 runs (101 atoms): 642 to 8,256 s each on 16 vCPUs (AMD EPYC, Intel Xeon).", "r²SCAN response to a field in VASP, 4 runs (101 atoms): 1,807 to 3,430 s each on 16 vCPUs (AMD EPYC).", "r²SCAN+rVV10 force constants in VASP, 4 runs (101 atoms): 665 to 1,627 s each on 16 vCPUs (AMD EPYC, Intel Xeon).", "r²SCAN+rVV10 elastic constants in VASP, 6 runs (101 atoms): 1,183 to 2,540 s each on 16 vCPUs (AMD EPYC, Intel Xeon).", "HSE06 levels in VASP, 4 runs (101 atoms): 263 to 385 s each on 16 vCPUs (AMD EPYC, Intel Xeon).", "r²SCAN optical spectrum in VASP, 4 runs (101 atoms): 760 to 1,171 s each on 16 vCPUs (AMD EPYC, Intel Xeon).", "r²SCAN response to a field in VASP (again, by damped steps, as the Born charges had missed their sum rule) (101 atoms): 2,490 s on 16 vCPUs (AMD EPYC)."]}